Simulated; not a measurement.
{"formula": "Na3SmSc2Te6", "space_group": "C2/m", "property": "effective masses", "method": {"name": "r²SCAN+rVV10 without spin–orbit coupling or phonons, as the bare bands' conductivity masses, averaged over each edge's carriers at 300 K", "program": "Our DFT code and BoltzTraP2 26.3.1", "known_error": "We have no test with 4f electrons in the core, and in our tests against HSE06 with spin–orbit coupling, r²SCAN's mean masses were 8% off for the electrons of 12 semiconductors and 13% off for the holes of nine, which were mostly too light."}, "notes": ["A carrier's mass is the harmonic mean over directions.", "The distance to the next band is the least at one k-point, among the states within 0.1 eV of the edge.", "Spin–orbit coupling on its heavy atoms can change the masses markedly.", "Real 4f levels, which are left out, can lie within the gap, and then take the place of a band edge.", "Coordinates of k are in the reciprocal axes of the conventional cell.", "The remaining notes are on the crystal's structure and ground state.", "Sm is calculated as trivalent, with its 4f electrons held in the core, so their moment and levels are left out. Its PAW file is pslibrary's, regenerated with an added f projector that was set by agreement with VASP.", "Sm's empty 4f level may really lie below the conduction band, and narrow the gap.", "Without spin–orbit coupling, a narrow gap in r²SCAN+rVV10 of a compound of Sb, Te, Hg or Tl can be too wide as well as too narrow.", "With spin–orbit coupling a gap in r²SCAN+rVV10 is usually too narrow, so it needn't be nearer the real one than the gap without.", "The ground state's values with spin–orbit coupling are our DFT code's without it, plus the changes that VASP finds in r²SCAN, since our DFT code can't add it with our PAW files that hold 4f electrons in the core."], "caution": "The crystal's structure or ground state is in some doubt; see the notes after the results.", "values": {"electron_mass_mₑ": 0.6, "electron_masses_by_direction_mₑ": {"along b": 0.51, "at 3° from a": 0.52, "at 3° from the normal to the ab plane": 0.89}, "electron_density_of_states_mass_mₑ": 1.5, "effective_density_of_conduction_states_at_300_K_per_cm3": 4.6e+19, "conduction_bottom_at": "zone-boundary point k = (0, 1, 0)", "distance_to_the_next_conduction_band_eV": 0.17, "hole_mass_mₑ": 0.46, "hole_masses_by_direction_mₑ": {"along a": 0.32, "along b": 0.34, "normal to the ab plane": 2.8}, "hole_density_of_states_mass_mₑ": 0.88, "effective_density_of_valence_states_at_300_K_per_cm3": 2.1e+19, "valence_top_at": "Γ", "distance_to_the_next_valence_band_eV": 0.0}, "structure": {"cell": {"a": 7.447, "b": 12.905, "c": 7.817, "beta": 108.59}, "sites": [["Na", "2a", 0, 0, 0], ["Na", "4g", 0, 0.3393, 0], ["Sm", "2d", 0, 0.5, 0.5], ["Sc", "4h", 0, 0.1677, 0.5], ["Te", "4i", 0.2265, 0, 0.7277], ["Te", "8j", 0.2488, 0.1746, 0.2711]], "relaxed_in": "r²SCAN+rVV10", "starting_structure": "a calculated one from the Alexandria database"}, "ground_state": {"method": "r²SCAN+rVV10", "program": "our DFT code", "energy_above_hull_meV_per_atom": 9, "magnetic_order_without_4f_moments": "none"}, "notes_on_the_results": {"notes": ["The remaining notes are on the crystal's structure and ground state.", "The ground state's band edges weren't searched for again with spin–orbit coupling, so its gap with that may be too wide."]}, "run_times": {"this_property": ["Our DFT code, r²SCAN+rVV10 single point with band energies, 6 runs (12 atoms, 3×3×3 k-mesh): from 11 s (bands at 53 k-points) to 31 s (bands at 260 k-points) on 16 vCPUs (Intel Xeon), summing to 2.3 min.", "BoltzTraP2, band interpolation and Boltzmann transport (12 atoms, 6 bands, 758 irreducible k-points): 26 s on 4 vCPUs (Intel Xeon).", "Together these used 38 vCPU-minutes."]}}